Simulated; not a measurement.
{"formula": "CuZn2", "space_group": "Cmcm", "property": "orbital make-up of the electronic states", "method": {"name": "r²SCAN, with Löwdin's projections of the states", "program": "our DFT code", "known_error": "In our tests on 61 crystals, our DFT code and VASP agreed within 0.05 eV on a centre and 1 point on a share nine times in ten, but another choice of orbitals often changes a share by 10 to 60% of itself, and typically moves a centre by 0.1 eV, or by 0.3 for an early metal's d and 0.7 for a metal's p."}, "notes": ["Our DFT code projects the states on free atoms' orbitals, made orthogonal by Löwdin's method, and our own script averages over energy, so counts and shares are approximate.", "A shell's centre is the mean energy of the middle 80% of its filled states, over all its element's atoms, and its marks are the means around their 10% and 90% points. Its count includes its share of the bonds, so a formally empty shell has one too.", "In our tests against measurement (in arXiv:1505.05245 and arXiv:2007.11150), r²SCAN put the d states of Zn and Cd 1.6 to 3.2 eV too high.", "Energies are from the Fermi level, and states are counted down to −12 eV, or −17 for Zn 3d. A shell may have gaps between its marks, so its centre is a mean and needn't be a level. Weight in a distant band can pull a mark far out, and the centre too.", "Densities of states are of both spins, and are converged to about 5%, except beside narrow peaks and in dips. Those at the Fermi level are averaged over about 0.1 eV, so beside a steep edge they take in its tail."], "caution": "Some of these results are doubtful; see the notes after them.", "values": {"filled_shells": {"Cu 3d": {"electrons_per_atom": 9.8, "centre_eV": -3.39, "lower_mark_eV": -4.5, "upper_mark_eV": -2.5}, "Zn 3d": {"electrons_per_atom": 10.0, "centre_eV": -7.86, "lower_mark_eV": -8.5, "upper_mark_eV": -7.2}}, "states_at_the_fermi_level_per_eV_per_atom": 0.23, "mean_states_per_eV_per_atom_in_ranges_from_the_fermi_level": {"−1.5 to 0 eV": 0.29, "−0.3 to 0 eV": 0.25, "0 to 0.3 eV": 0.24, "0 to 1.5 eV": 0.19}, "shares_at_the_fermi_level_percent": {"Cu 3d": 10, "Zn 3d": 2, "the rest": 88}, "states_at_the_fermi_level_per_eV_per_atom_of_its_element": {"Cu 3d": 0.069, "Zn 3d": 0.007}}, "structure": {"cell": {"a": 8.004, "b": 4.542, "c": 4.258}, "sites": [["Cu", "4c", 0, 0.1697, 0.25], ["Zn", "8g", 0.1632, 0.6758, 0.25]], "relaxed_in": "r²SCAN", "starting_structure": "a calculated one from the Open Quantum Materials Database"}, "ground_state": {"method": "r²SCAN", "program": "our DFT code", "energy_above_hull_meV_per_atom": 26, "magnetic_order": "none"}, "notes_on_the_results": {"notes": ["Within 1.5 eV of the Fermi level the density of states, per eV and atom and averaged over about 0.1 eV, is highest (0.31) at the lower end of that range. Within 1.5 eV of the Fermi level it is lowest (0.15) at +0.90 eV.", "The rest of the states lies in shells that aren't named, such as most elements' outer s, or in no orbital, as between the atoms. At the Fermi level it is so large that the named shells are a poor description. Most metals' empty p shells aren't projected on, so their neighbours' counts and shares take in part of that weight."]}, "run_times": {"this_property": ["Our DFT code, r²SCAN single point with density of states (6 atoms, 648 k-points, 4,624-point k-mesh for the density of states): 16 s on 16 vCPUs (AMD EPYC)."]}}